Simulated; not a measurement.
{"formula": "Rb2TlTeSe", "space_group": "P2_1/m", "property": "electric field gradients and quadrupole couplings", "method": {"name": "r²SCAN+rVV10", "program": "dft", "known_error": "In our tests on 74 crystals, 83 quadrupole couplings of various elements lay typically 10% from the measured ones, and within 25% four times in five, though small ones can be far off."}, "notes": ["The gradients are for atoms at rest. Vzz is the tensor's principal value of largest size. A coupling is the size of eQVzz/h, for the isotope's tabulated quadrupole moment Q (Stone, IAEA, INDC(NDS)-0833, 2021). A site's number counts its element's sites in the structure's order.", "Spin–orbit coupling is left out, which can move the gradients at and beside Tl and Te. In our tests it moved some heavy elements' by next to nothing, and Bi's in Bi₂Se₃ by over half.", "We haven't compared a gradient at Tl with measurement, so the known error doesn't cover it."], "caution": "Some of these results are doubtful; see the notes after them.", "structure": {"cell": {"a": 8.357, "b": 5.582, "c": 8.218, "beta": 92.24}, "sites": [["Rb", "2e", -0.0058, 0.25, 0.2232], ["Rb", "2e", 0.4699, 0.25, 0.153], ["Tl", "2e", 0.6739, 0.25, 0.5576], ["Te", "2e", 0.2917, 0.25, 0.5844], ["Se", "2e", 0.7685, 0.25, 0.8742]], "relaxed_in": "r²SCAN+rVV10", "starting_structure": "a calculated one from the Alexandria database"}, "values": {"sites": {"Rb1": {"Vzz_1e21_V_per_m2": 2.44, "asymmetry": 0.4, "Vzz_axis": "at 88° to its shortest bond (to Se)", "isotope": "87Rb", "quadrupole_coupling_size_MHz": 7.89, "highest_NQR_line_MHz": 4.05}, "Rb2": {"Vzz_1e21_V_per_m2": 2.84, "asymmetry": 0.1, "Vzz_axis": "towards a neighbouring Tl", "isotope": "87Rb", "quadrupole_coupling_size_MHz": 9.17, "highest_NQR_line_MHz": 4.59}, "Tl": {"Vzz_1e21_V_per_m2": -29.2, "asymmetry": 0.9}, "Te": {"Vzz_1e21_V_per_m2": 43.8, "asymmetry": 0.49}, "Se": {"Vzz_1e21_V_per_m2": 25.6, "asymmetry": 0.0}}}, "ground_state": {"method": "r²SCAN+rVV10", "program": "dft", "energy_above_hull_meV_per_atom": 21, "magnetic_order": "none"}, "notes_on_the_results": {"notes": ["At Tl, Te and Se, a coarser mesh of k-points may change the gradient by up to a quarter, or by 0.04 × 10²¹ V/m² where it is small.", "Where the asymmetry is near 1, Vzz's sign and axis say little."]}, "run_times": {"this_property": ["r²SCAN+rVV10 single point with electric field gradients, 2 runs (10 atoms): 37 s (504 k-points) and 58 s (980 k-points) on 16 vCPUs (Intel Xeon)."]}}